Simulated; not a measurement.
{"formula": "CoTiWO6", "space_group": "P-31c", "property": "surface energy and band edges", "of": {"face": "(0 0 0 1)", "termination": "half a plane of Co, with 3 O at 1.19 Å beneath it as cut"}, "method": {"name": "r²SCAN+U (U = 2.3 eV on Co, 1.4 eV on Ti and 3 eV on W) on a slab", "program": "dft", "known_error": "Magnets with a gap are untested, and on ten faces of other crystals ionisation energies were on average 0.8 eV too low in r²SCAN and 0.4 eV off in HSE06, and up to 1.7 and 1.1 too low. No slab in those tests had a U."}, "notes": ["The slab was started in the crystal's magnetic order, and no other was tried at the face.", "The band edges are the crystal's own, and leave out the face's states in the gap.", "The moments are sizes, for each element's outermost atoms, however deep those lie. Each is within a sphere whose radius is about 0.4 of its atom's shortest bond, so a change in that bond at the face changes the value by that alone.", "The cut leaves half of one plane on each side, and a face that ends in a whole plane can have very different values.", "The cut breaks 13.6 Co–O (2.14 Å) bonds per nm², for the two new faces together.", "In the slab's middle, the orbitals that have a U started from the crystal's own filling. Near its faces they went on from a thinner slab's, which had started from that too. The free atoms were slightly shaken. The outer ions' other fillings weren't searched, and one may lie lower.", "The slab is bare and stoichiometric. A learned potential (PET-OMat) chose its cut and starting positions, from which r²SCAN+U relaxed it, with its middle held. A reconstruction may have been missed.", "The values leave out spin–orbit coupling.", "The remaining notes are on the crystal's structure and ground state.", "In our tests on oxides, the gap in r²SCAN with a U missed measured ones by 0.5 eV on average, and was about as often too wide as too narrow.", "r²SCAN+U can choose the wrong magnetic order, or give one to a crystal that really has none."], "values": {"surface_energy_J_per_m2": null, "ionisation_energy_eV": 6.94, "electron_affinity_eV": 4.08, "gap_at_face_eV": 2.6, "filled_surface_states_above_valence_top_eV": 0.26, "tensile_surface_stress_averaged_over_directions_N_per_m": -2.5, "outer_atoms_move_out_from_slab_middle_A": {"Co": -0.7}, "moment_within_spheres_of_topmost_atoms_μB": {"Co": 2.44}, "their_moment_within_spheres_in_the_crystal_μB": {"Co": 2.65}}, "structure": {"cell": {"a": 5.055, "c": 8.893}, "sites": [["Co", "2b", 0, 0, 0], ["Ti", "2c", "1/3", "2/3", 0.25], ["W", "2d", "2/3", "1/3", 0.25], ["O", "12i", 0.0061, 0.3565, 0.6333]], "relaxed_in": "r²SCAN+U (U = 2.3 eV on Co, 1.4 eV on Ti and 3 eV on W)", "starting_structure": "a calculated one from the Alexandria database", "slab": {"atoms": 108, "thickness_A": 26.7, "surface_cell": {"a": 5.05, "b": 8.76, "gamma": 90.0}}}, "ground_state": {"method": "r²SCAN+U", "program": "dft", "energy_above_hull_meV_per_atom": 79, "magnetic_order": "antiferromagnetic"}, "notes_on_the_results": {"notes": ["Shaken and relaxed in DFT, the crystal would itself distort in this face's cell. That may have lowered the surface energy by up to 0.06 J/m², so it isn't given as a value. The slab's free planes may have distorted too, so its other values are less sure.", "A calculation of the band edges in HSE06 failed."]}, "run_times": {"this_property": ["The learned potential PET-OMat, first guess at the structure, which DFT may not use (18 atoms): 12 s on 4 vCPUs (AMD EPYC).", "The learned potential PET-OMat, screening and relaxations of candidate slabs, 5 runs: from 13 s (at most 96 atoms) to 7.0 min (at most 200 atoms, 1 face) on 16 vCPUs, summing to 19 min.", "r²SCAN+U relaxation in a fixed cell, 9 runs (spin-polarised): from 39 s (18 atoms, 64 k-points, 8 steps) to 17 min (180 atoms, 4 k-points, cell with vacuum, 8 steps) on 16 vCPUs (Intel Xeon), summing to 62 min.", "r²SCAN+U single point, 10 runs (spin-polarised): from 25 s (36 atoms, 36 k-points) to 8.7 min (180 atoms, 6 k-points, cell with vacuum) on 16 vCPUs (Intel Xeon), summing to 35 min.", "r²SCAN+U single point, 2 runs (18 atoms, spin-polarised): 35 s (64 k-points) and 42 s (90 k-points) on 4 vCPUs (Intel Xeon).", "r²SCAN+U single point with band energies, 3 runs (spin-polarised, cell with vacuum): from 8.3 min (108 atoms, 12 k-points, bands at 29 k-points) to 23 min (180 atoms, 6 k-points, bands at 17 k-points) on 16 vCPUs (Intel Xeon), summing to 40 min.", "r²SCAN+U single point with band energies (18 atoms, 48 k-points, bands at 1 k-point, spin-polarised): 10 s on 4 vCPUs (Intel Xeon).", "HSE06 single point (18 atoms, 48 k-points, spin-polarised): 34 s on 16 vCPUs (Intel Xeon).", "HSE06 single point, unfinished, 2 runs (72 atoms, spin-polarised, cell with vacuum): 10 h (6 k-points) and 10 h (3 k-points) on 16 vCPUs (Intel Xeon).", "HSE06 single point, out of memory (126 atoms, 2 k-points, spin-polarised, cell with vacuum): 24 s on 16 vCPUs (Intel Xeon).", "Together these used 362 vCPU-hours.", "These runs were for 3 cuts of its faces together."]}}